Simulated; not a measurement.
{"formula": "CsSnBr3", "space_group": "P4/mbm", "property": "Mössbauer parameters", "of": {"nucleus": "119Sn"}, "method": {"name": "r²SCAN+rVV10", "program": "dft", "known_error": "In our tests its isomer shifts missed 27 measured ones by 0.12 mm/s on average, and its splittings were typically a quarter off, and too large for tin(II)."}, "notes": ["The parameters are for atoms at rest. Velocities are for the γ ray of 23.87 keV. The splitting has the sign of eQVzz, for the excited level's tabulated quadrupole moment Q of −132 mb (Stone, IAEA, INDC(NDS)-0833, 2021).", "The isomer shift is against CaSnO₃ or SnO₂, from the density at the nucleus by a straight line that is fitted to the measured shifts of 27 sites. How well it ranks similar crystals hasn't been tested.", "Spin–orbit coupling is left out, which can move the gradients at and beside Sn. In our tests it moved some heavy elements' by next to nothing, and Bi's in Bi₂Se₃ by over half.", "The remaining notes are on the crystal's structure and ground state.", "With spin–orbit coupling a gap in r²SCAN+rVV10 is usually too narrow, so it needn't be nearer the real one than the gap without."], "caution": "The crystal's structure or ground state is in some doubt; see the notes after the results.", "values": {"sites": {"Sn": {"isomer_shift_mm_per_s": 4.04, "quadrupole_splitting_mm_per_s": -0.01, "Vzz_1e21_V_per_m2": 0.153, "asymmetry": 0, "Vzz_axis": "along c (towards a neighbouring Br)"}}}, "structure": {"cell": {"a": 8.068, "c": 5.842}, "sites": [["Cs", "2c", 0, 0.5, 0.5], ["Sn", "2a", 0, 0, 0], ["Br", "2b", 0, 0, 0.5], ["Br", "4g", 0.2024, 0.7024, 0]], "relaxed_in": "r²SCAN+rVV10", "starting_structure": "a calculated one from the Alexandria database"}, "ground_state": {"method": "r²SCAN+rVV10", "program": "dft", "energy_above_hull_meV_per_atom": 1, "magnetic_order": "none"}, "notes_on_the_results": {"notes": ["By Löwdin's projections, Sn's valence shell holds 1.90 s and 1.53 p electrons, of which the p orbital along the axis of Vzz holds 0.51 electrons, and the two across it 0.51 each on average. These counts move charge from anions to cations, so they compare only between sites with like neighbours, and to about 0.03 electron. In our tests an imbalance of under 0.2 electron followed the gradient poorly. In a few test crystals an s electron was worth about +3.6 mm/s of shift, and a p electron −0.4.", "The remaining notes are on the crystal's structure and ground state.", "At its size, the gap in r²SCAN+rVV10 is typically 20 to 40% too narrow, by our tests, and can be under half the real one."]}, "run_times": {"this_property": ["r²SCAN+rVV10 single point with electric field gradients (10 atoms, 175 k-points): 25 s on 4 vCPUs (Intel Xeon).", "r²SCAN+rVV10 single point (10 atoms, 175 k-points): 30 s on 4 vCPUs (Intel Xeon).", "Together these used 3.7 vCPU-minutes."]}}